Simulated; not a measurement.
{"material": "amorphous SiO₂/largely crystalline HfO₂ with an oxide layer of 50% Gd and 50% Sm", "family": "dipole layers between amorphous silica and largely crystalline hafnia", "design": {"dopant": "Sm", "codopant": "Gd", "share": 50}, "added_cations_1e14_per_cm2": {"Gd": 3.63, "Sm": 3.63}, "method": "Learned potentials made this structure. NEP89 quenched the two films, and PET-MAD relaxed them, and then, with every mass set to 25 u, melted the middle of the stack at 5000 K, held it at 3200 K for 4.5 ps, cooled it to 1400 K in 9 ps and then to 100 K, and relaxed it. r²SCAN in VASP at 420 eV (PAW, Γ point, dipole correction) then relaxed it for up to 12 steps, towards 0.12 eV/Å. Atoms tagged 0 stayed where the potentials put them, and those tagged 2 moved as one body. A threshold shift is the vacuum step of a blank, which is the same stack with a layer of HfO₂, less this stack's. The learned potential is poor for open 4f shells, so it melted Y in place of Gd, and only the DFT relaxation tells the two apart. There Gd is trivalent, with its 4f electrons held in the core, so their levels are left out of the gap. The learned potential is poor for open 4f shells, so it melted Y in place of Sm, and only the DFT relaxation tells the two apart. There Sm is trivalent, with its 4f electrons held in the core, so their levels are left out of the gap. Our DFT code has no PAW file of Eu, Gd or Yb with 4f in the core, so VASP calculated these cells. The undoped ones are our DFT code's.", "check_against_measurements": "This method missed its check: for six elements, differences between mean shifts were 0.32 V off, where 0.25 was allowed and predicting no change gives 0.44. That supports a large change's direction, and not its size. The other quantities are unchecked. Measured with Gd alone, in other stacks: about −0.35 V from a cap of unknown dose, though +0.11 V without the gate's silicon overlayer (Caraveo-Frescas et al., Applied Physics Letters, 2012). No measured shift was compared for Sm.", "limits": "There is no silicon channel, gate metal or fixed charge, and the layer was put at the interface by hand. The potentials have no explicit long-range electrostatics. PET-MAD's energies favour large dipoles more than r²SCAN's do, so it probably exaggerates differences between layers. The slab's free faces can set its gap. The melt's height is fixed by an assumed volume for each oxide, which the added thickness mostly repeats.", "note": "This is one small glass. Its step scatters from glass to glass by 0.6 to 1.2 V, depending on the layer, so only the mean of many is a prediction. A state's shares are of its weight inside VASP's PAW spheres, and another division would give other shares.", "caution": "Some of these results are doubtful; see the notes after them.", "zero_of_the_shifts": "The blank only adds HfO₂ to HfO₂, which should shift nothing, yet its vacuum step lies 0.26 ± 0.05 V from that of the stack with no layer, for an unknown cause. So the zero of these shifts is unsure by about that much, and those from the blank were mostly more negative than the measured ones.", "threshold_shift_of_all_cells_V": {"mean": -0.564, "standard_error": 0.083, "cells": 127, "mean_from_the_stack_with_no_layer": -0.296}, "r2SCAN": {"vacuum_step_hafnia_less_silica_eV": -0.175, "slab_gap_eV": 3.827, "highest_filled_state_shares": {"O": 0.91, "Si": 0.0, "Hf": 0.05, "Gd": 0.04, "Sm": 0.01}, "lowest_empty_state_shares": {"O": 0.29, "Si": 0.09, "Hf": 0.03, "Gd": 0.45, "Sm": 0.14}, "threshold_shift_V": -1.602, "largest_force_left_eV_per_angstrom": 0.097, "dopants": {"Gd": {"effective_coordination_number": 5.2, "oxygen_bond_angstrom": 2.28, "share_of_its_oxygens_on_Si": 0.56, "share_of_its_oxygens_on_Hf": 0.5}, "Sm": {"effective_coordination_number": 5.33, "oxygen_bond_angstrom": 2.346, "share_of_its_oxygens_on_Si": 0.56, "share_of_its_oxygens_on_Hf": 0.44}}, "Si_O_Si_bridges": 40, "oxygens_on_one_Si": 16, "O_O_bonds": 0}, "structure_from_the_learned_potentials": {"cell_angstrom": [10.5, 10.5, 30.0], "elements": "O O Si O Si Si Si O O O O Si O O O O O O O Si O Si O Si O Si Si O O Si O Si O O O O O Si O O Si O Si Si O O Si O O O O Si Si O O O Si O Si O O O O O O O O Si O Si Si O O O O O Hf O O Hf Hf Hf O O Hf O O O O O Hf O O Hf Hf Hf Hf O O O O O Hf O Hf O O O Hf O O O O O O O Hf Hf Hf Hf Hf O Hf Hf O O O O O O Hf O O Hf O O O Hf O O Hf O O O O O O O O Gd Sm O O Sm Gd O O Sm O Sm O Gd Gd O", "tags": "10101110010010010110101010010010010000111011101000000100111001110110001011212111111121122221121212111121122121122222111111212111111121111221111111111111111111111111", "positions_angstrom": [[3.596, 1.496, 10.156], [4.858, 1.587, 7.744], [5.035, 6.951, 9.626], [4.294, 5.002, 6.822], [0.547, 6.267, 13.116], [3.508, 2.11, 11.704], [5.441, 8.48, 13.988], [9.667, 4.363, 6.226], [8.791, 8.791, 8.37], [2.355, 1.33, 12.474], [9.619, 6.216, 7.89], [8.195, 3.984, 6.847], [4.274, 6.143, 10.77], [8.882, 0.385, 5.275], [7.023, 5.058, 6.491], [10.475, 4.052, 10.086], [2.601, 3.229, 6.01], [2.329, 0.481, 15.381], [8.337, 2.565, 10.832], [2.325, 1.642, 6.111], [2.239, 9.719, 18.568], [7.65, 1.052, 6.121], [10.195, 7.121, 16.108], [9.894, 7.629, 8.626], [3.091, 3.704, 11.602], [5.708, 5.776, 7.079], [1.197, 8.036, 6.35], [0.721, 7.728, 13.785], [0.794, 8.129, 7.948], [0.125, 5.529, 6.796], [5.841, 8.303, 10.04], [8.999, 10.402, 8.375], [2.305, 1.253, 7.714], [1.734, 6.096, 12.034], [0.942, 1.291, 5.368], [7.701, 0.554, 7.673], [5.988, 5.991, 8.666], [3.509, 1.893, 8.621], [7.24, 10.471, 10.977], [7.848, 7.858, 11.531], [0.369, 8.342, 15.285], [0.524, 9.231, 5.498], [6.68, 8.971, 11.252], [5.74, 2.574, 13.738], [2.041, 3.343, 15.908], [8.339, 3.732, 8.444], [3.092, 9.568, 15.681], [3.242, 3.494, 8.63], [4.696, 9.592, 7.187], [5.389, 7.23, 6.417], [7.774, 2.646, 6.068], [4.857, 0.524, 6.486], [4.173, 8.086, 7.094], [9.513, 6.119, 12.536], [3.883, 7.493, 8.588], [3.593, 0.827, 5.502], [8.87, 3.872, 9.981], [3.95, 8.964, 14.425], [8.81, 6.623, 11.171], [1.544, 5.079, 7.456], [6.196, 0.616, 5.587], [9.296, 0.672, 12.529], [5.3, 1.573, 14.913], [9.994, 7.239, 10.194], [0.556, 6.672, 5.729], [9.427, 0.44, 9.824], [5.016, 2.084, 12.334], [10.387, 0.167, 5.855], [2.803, 8.039, 6.234], [2.924, 4.26, 7.225], [8.572, 0.952, 11.121], [10.269, 0.291, 7.465], [0.375, 4.168, 20.262], [8.466, 1.121, 21.924], [6.055, 4.524, 22.901], [7.593, 5.456, 15.511], [1.78, 6.27, 23.878], [4.975, 6.288, 21.515], [5.014, 2.772, 21.422], [1.79, 2.623, 20.098], [6.654, 9.059, 17.064], [5.444, 5.505, 15.66], [9.96, 4.447, 16.558], [8.528, 7.937, 21.906], [9.466, 1.022, 23.656], [2.83, 4.415, 20.284], [0.404, 1.077, 20.615], [6.054, 1.023, 22.909], [8.252, 2.771, 24.003], [3.11, 8.022, 23.84], [6.943, 6.276, 22.283], [1.919, 6.029, 18.212], [0.534, 5.039, 14.139], [1.781, 9.767, 23.882], [4.016, 8.04, 22.02], [6.944, 2.773, 22.284], [5.966, 3.328, 18.618], [8.25, 6.266, 23.998], [7.087, 6.814, 20.222], [9.559, 6.07, 19.135], [9.521, 2.434, 18.749], [0.472, 7.835, 20.418], [9.467, 4.522, 23.643], [6.605, 9.054, 14.987], [5.281, 6.858, 19.247], [3.106, 1.02, 23.829], [0.029, 2.764, 22.94], [4.937, 1.551, 18.394], [6.944, 9.774, 22.286], [8.43, 4.545, 21.782], [2.49, 6.332, 21.98], [8.249, 9.768, 24.009], [0.028, 6.269, 22.942], [0.028, 9.768, 22.951], [6.053, 8.024, 22.91], [0.741, 4.517, 24.716], [3.99, 4.526, 21.943], [4.087, 1.069, 22.08], [8.96, 0.875, 19.935], [1.39, 5.972, 20.014], [8.734, 5.995, 17.108], [3.665, 7.884, 19.974], [9.466, 8.022, 23.652], [8.888, 8.012, 19.829], [3.108, 4.524, 23.828], [4.986, 9.823, 21.392], [10.087, 9.725, 15.009], [2.438, 9.586, 21.99], [7.39, 2.673, 20.174], [8.114, 7.886, 17.819], [4.123, 10.21, 18.928], [3.094, 0.895, 20.32], [0.74, 1.022, 24.725], [8.922, 4.159, 19.755], [4.239, 9.889, 16.819], [5.52, 6.871, 13.884], [7.655, 4.508, 18.186], [1.779, 2.769, 23.876], [0.739, 8.016, 24.723], [7.665, 9.787, 20.379], [1.254, 9.724, 20.2], [3.523, 5.768, 15.086], [5.16, 4.852, 19.4], [2.586, 2.694, 22.079], [5.576, 6.859, 17.176], [8.167, 5.268, 10.556], [7.388, 2.544, 13.779], [1.873, 8.5, 15.951], [9.879, 9.748, 19.191], [3.899, 5.522, 12.894], [9.002, 4.07, 14.456], [5.728, 9.132, 12.534], [5.701, 8.957, 18.806], [8.02, 0.553, 14.773], [0.349, 2.43, 16.898], [2.061, 2.203, 18.236], [5.23, 3.832, 16.788], [0.752, 0.794, 13.742], [5.308, 4.145, 13.918], [1.649, 5.468, 16.151], [7.632, 0.215, 16.878], [3.741, 2.076, 16.423], [1.914, 4.885, 10.262], [9.816, 2.028, 14.959]]}, "structure_after_r2SCAN": {"cell_angstrom": [10.5, 10.5, 30.0], "elements": "O O Si O Si Si Si O O O O Si O O O O O O O Si O Si O Si O Si Si O O Si O Si O O O O O Si O O Si O Si Si O O Si O O O O Si Si O O O Si O Si O O O O O O O O Si O Si Si O O O O O Hf O O Hf Hf Hf O O Hf O O O O O Hf O O Hf Hf Hf Hf O O O O O Hf O Hf O O O Hf O O O O O O O Hf Hf Hf Hf Hf O Hf Hf O O O O O O Hf O O Hf O O O Hf O O Hf O O O O O O O O Gd Sm O O Sm Gd O O Sm O Sm O Gd Gd O", "tags": "10101110010010010110101010010010010000111011101000000100111001110110001011212111111121122221121212111121122121122222111111212111111121111221111111111111111111111111", "positions_angstrom": [[3.59, 1.459, 10.143], [4.858, 1.587, 7.744], [4.986, 6.89, 9.65], [4.294, 5.002, 6.822], [0.522, 6.208, 13.195], [3.45, 2.017, 11.71], [5.465, 8.278, 14.092], [9.667, 4.363, 6.226], [8.791, 8.791, 8.37], [2.298, 1.213, 12.442], [9.619, 6.216, 7.89], [8.195, 3.984, 6.847], [4.178, 6.029, 10.723], [8.882, 0.385, 5.275], [7.023, 5.058, 6.491], [10.444, 4.006, 10.125], [2.601, 3.229, 6.01], [2.36, 0.235, 15.407], [8.274, 2.518, 10.816], [2.325, 1.642, 6.111], [2.122, 9.553, 18.685], [7.65, 1.052, 6.121], [10.098, 6.962, 16.227], [9.894, 7.629, 8.626], [3.047, 3.614, 11.624], [5.708, 5.776, 7.079], [1.197, 8.036, 6.35], [0.606, 7.665, 13.883], [0.794, 8.129, 7.948], [0.125, 5.529, 6.796], [5.744, 8.217, 10.198], [8.999, 10.402, 8.375], [2.305, 1.253, 7.714], [1.732, 6.058, 12.134], [0.942, 1.291, 5.368], [7.701, 0.554, 7.673], [5.988, 5.991, 8.666], [3.509, 1.893, 8.621], [7.185, 10.403, 10.979], [7.869, 7.81, 11.52], [0.286, 8.194, 15.43], [0.524, 9.231, 5.498], [6.67, 8.904, 11.332], [5.691, 2.42, 13.775], [1.954, 3.111, 15.952], [8.339, 3.732, 8.444], [3.075, 9.319, 15.764], [3.242, 3.494, 8.63], [4.696, 9.592, 7.187], [5.389, 7.23, 6.417], [7.774, 2.646, 6.068], [4.857, 0.524, 6.486], [4.173, 8.086, 7.094], [9.526, 6.053, 12.53], [3.883, 7.493, 8.588], [3.593, 0.827, 5.502], [8.842, 3.828, 9.997], [3.952, 8.71, 14.516], [8.829, 6.574, 11.171], [1.544, 5.079, 7.456], [6.196, 0.616, 5.587], [9.232, 0.593, 12.524], [5.38, 1.363, 14.963], [10.006, 7.199, 10.186], [0.556, 6.672, 5.729], [9.386, 0.424, 9.833], [4.936, 1.959, 12.384], [10.387, 0.167, 5.855], [2.803, 8.039, 6.234], [2.924, 4.26, 7.225], [8.506, 0.904, 11.132], [10.269, 0.291, 7.465], [0.231, 3.93, 20.391], [8.316, 0.954, 22.028], [5.905, 4.347, 23.002], [7.513, 5.33, 15.666], [1.63, 6.093, 23.979], [4.824, 6.11, 21.606], [4.866, 2.596, 21.549], [1.691, 2.438, 20.228], [6.558, 8.832, 17.237], [5.405, 5.317, 15.794], [9.887, 4.294, 16.69], [8.376, 7.739, 22.02], [9.315, 0.844, 23.756], [2.68, 4.24, 20.426], [0.288, 0.902, 20.71], [5.903, 0.846, 23.009], [8.101, 2.594, 24.103], [2.959, 7.845, 23.94], [6.793, 6.099, 22.384], [1.79, 5.879, 18.428], [0.513, 4.966, 14.2], [1.63, 9.59, 23.982], [3.877, 7.87, 22.134], [6.793, 2.595, 22.384], [5.862, 3.142, 18.724], [8.099, 6.089, 24.099], [6.965, 6.6, 20.338], [9.461, 5.872, 19.299], [9.345, 2.239, 18.871], [0.343, 7.662, 20.566], [9.317, 4.345, 23.744], [6.559, 8.791, 15.182], [5.156, 6.668, 19.39], [2.955, 0.842, 23.93], [-0.122, 2.586, 23.04], [4.843, 1.352, 18.513], [6.793, 9.596, 22.387], [8.284, 4.369, 21.9], [2.343, 6.168, 22.09], [8.098, 9.59, 24.11], [-0.123, 6.092, 23.043], [-0.123, 9.59, 23.052], [5.902, 7.846, 23.011], [0.59, 4.34, 24.816], [3.851, 4.345, 22.064], [3.948, 0.892, 22.198], [8.846, 0.684, 20.06], [1.204, 5.766, 20.198], [8.663, 5.818, 17.266], [3.568, 7.767, 20.092], [9.315, 7.845, 23.752], [8.784, 7.826, 19.973], [2.957, 4.346, 23.928], [4.855, 9.65, 21.5], [10.013, 9.588, 15.204], [2.304, 9.416, 22.101], [7.236, 2.525, 20.303], [8.032, 7.683, 17.976], [4.01, 9.986, 19.071], [2.981, 0.712, 20.423], [0.59, 0.845, 24.826], [8.786, 3.968, 19.893], [4.177, 9.637, 16.948], [5.56, 6.678, 13.906], [7.557, 4.327, 18.306], [1.629, 2.592, 23.977], [0.589, 7.839, 24.824], [7.554, 9.595, 20.511], [1.13, 9.544, 20.317], [3.525, 5.663, 15.175], [5.035, 4.66, 19.48], [2.457, 2.507, 22.197], [5.479, 6.654, 17.317], [8.147, 5.231, 10.566], [7.322, 2.44, 13.716], [1.828, 8.279, 16.041], [9.761, 9.553, 19.338], [3.883, 5.417, 12.976], [8.932, 3.978, 14.484], [5.856, 9.055, 12.714], [5.605, 8.742, 18.957], [7.818, 0.408, 14.895], [0.211, 2.238, 17.027], [1.967, 2.092, 18.352], [5.154, 3.646, 16.881], [0.685, 0.65, 13.804], [5.209, 3.957, 14.053], [1.622, 5.322, 16.303], [7.485, 0.019, 17.07], [3.675, 1.858, 16.507], [1.908, 4.887, 10.313], [9.694, 1.899, 15.045]]}, "notes_on_the_results": {"known_limit": "Where our DFT code holds a lanthanide's 4f shell in the core, it uses pslibrary's PAW files with an added f projector. That projector was set by agreement with VASP, so a repeat in VASP isn't wholly independent. "}, "run_times": ["melt and quench of 2 cells with the learned potential PET-MAD, 64 runs (164 atoms): 3,923 to 6,856 s each on 4 vCPUs (AMD EPYC).", "r²SCAN relaxation in VASP, 127 runs (164 atoms): 1,276 to 7,498 s each on 16 vCPUs (AMD EPYC, Intel Xeon).", "HSE06 single point in VASP, 4 runs (164 atoms): 1,474 to 2,266 s each on 16 vCPUs (AMD EPYC)."]}